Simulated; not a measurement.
{"formula": "CsFePO4·6H2O", "space_group": "Imm2", "property": "piezoelectric response", "method": {"name": "r²SCAN+U (U = 2.5 eV on Fe), from the Berry phases and stresses of strained cells, the Born charges and the vibrations at Γ, at 0 K", "program": "dft", "known_error": "In our tests of r²SCAN on three crystals like wurtzite, d₃₃ was 2 to 20% from the measured one, and a soft crystal's coefficients, or those whose electrons' and atoms' parts largely cancel, can be much further off; none of those tests was on a magnet."}, "notes": ["The remaining notes are on the crystal's structure and ground state.", "In our tests on oxides, the gap in r²SCAN with a U missed measured ones by 0.5 eV on average, and was about as often too wide as too narrow.", "r²SCAN+U can choose the wrong magnetic order, or give one to a crystal that really has none.", "With a U, an order of the d orbitals can distort a crystal far more than it really does."], "caution": "The crystal's structure or ground state is in some doubt; see the notes after the results.", "structure": {"cell": {"a": 6.942, "b": 7.243, "c": 10.116}, "sites": [["Cs", "2a", 0, 0, 0], ["Fe", "2b", 0, 0.5, 0.2661], ["H", "4c", 0.3834, 0, 0.4954], ["H", "4d", 0, 0.3842, 0.5258], ["H", "8e", 0.1732, 0.1992, 0.6993], ["H", "8e", 0.215, 0.1833, 0.3159], ["P", "2a", 0, 0, 0.4976], ["O", "2b", 0, 0.5, 0.0518], ["O", "2b", 0, 0.5, 0.4739], ["O", "4c", 0.1814, 0, 0.4088], ["O", "4d", 0, 0.174, 0.5862], ["O", "8e", 0.2268, 0.3032, 0.269]], "relaxed_in": "r²SCAN+U (U = 2.5 eV on Fe)", "starting_structure": "a calculated one from the Materials Project"}, "values": {"largest_longitudinal_e_C_per_m2": null, "largest_longitudinal_d_pC_per_N": null, "largest_shear_d_pC_per_N": null, "size_of_hydrostatic_d_pC_per_N": null, "largest_longitudinal_g_mV_m_per_N": null, "largest_thickness_coupling_k2_percent": null, "largest_shear_thickness_coupling_k2_percent": null, "largest_clamped_film_e31f_C_per_m2": null, "largest_harvesting_figure_GPa": null, "e_C_per_m2": null, "d_pC_per_N": null}, "ground_state": {"method": "r²SCAN+U", "program": "dft", "energy_above_hull_meV_per_atom": 0, "magnetic_order": "ferromagnetic", "kind_of_order_is_decided_in_this_method": false}, "notes_on_the_results": {"notes": ["No reliable coefficients were found. A vibration at Γ is imaginary, at 78i cm⁻¹, so in r²SCAN+U the crystal would distort, unless zero-point motion or heat holds it. The response to a strain is given only at a minimum. That vibration's kinetic energy is 95% O. Moving the atoms along the vibration at 78i cm⁻¹ would lower the space group to Cm.", "The remaining notes are on the crystal's structure and ground state.", "The crystal's relaxation began in space group F-43m with 25 atoms in the primitive cell, and didn't keep that symmetry.", "The lowest calculated mixture of competing phases rests on the fitted energy of Fe, with which that metal's compounds are usually off by 0.1 eV for each of its atoms, and seldom by over 0.3. Alloys and other metal-rich compounds of Fe are left out in r²SCAN+U, and one of them might lower the mixture.", "The magnetic order is undecided, since the lowest states are too close to rank with confidence."]}, "run_times": {"this_property": ["r²SCAN+U finite-difference Γ-point phonons with their ground state (25 atoms, 48 k-points, spin-polarised): 6.6 min on 16 vCPUs (AMD EPYC).", "r²SCAN+U single point with Berry-phase polarisation, 11 runs (25 atoms, 4×4×4 k-mesh, spin-polarised): 28 to 39 s each on 4 vCPUs (AMD EPYC), summing to 6.0 min.", "r²SCAN+U single point with Berry-phase polarisation, 41 runs (25 atoms, 4×4×4 k-mesh, spin-polarised): 8 to 36 s each on 16 vCPUs, summing to 13 min.", "HSE06 single point (25 atoms, 16 k-points, spin-polarised): 79 s on 16 vCPUs (AMD EPYC).", "HSE06 DFPT permittivity and Born charges with their ground state (25 atoms, 16 k-points, spin-polarised): 7.0 min on 32 vCPUs (AMD EPYC).", "Together these used 9.7 vCPU-hours."]}}